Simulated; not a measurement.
{"material": "amorphous C₅₈H₃₂Si₁₀ at 2.470 g/cm³", "nominal_atomic_percent": {"C": 58.0, "H": 32.0, "Si": 10.0}, "how_its_cells_were_made": "Learned potentials (NEPs) cooled 6 melts of about 130 atoms (starting temperature 4000 K) at 8.8 K/ps, at the stated density. Of several coolings of each, the amorphous one of lowest energy was annealed by the learned potential PET-MAD. The amorphous ones were 5 from NEP89. VASP, in r²SCAN+rVV10 without spin, then relaxed each glass's atoms at 0 K. Springs hindered gas molecules from forming while it was hot. The density is an input. So fast a quench leaves far more dangling bonds than a real film has, and the composition may really crystallise or unmix.", "remarks": ["Some of these results are doubtful; see the notes after them."], "cell": "Number 1 of 5. One cell's values scatter about the glass's.", "atoms_in_the_cell": {"C": 76, "H": 42, "Si": 13}, "structure": {"method": "A learned potential's quench, last relaxed in r²SCAN+rVV10 by our DFT code.", "cubic_cell_side_angstrom": 9.61, "positions_angstrom": {"C": [[0.87, 0.43, 9.39], [5.54, 4.07, 2.51], [2.09, 6.02, 1.08], [4.09, 4.05, 2.19], [3.37, 7.28, 3.76], [8.15, 4.85, 8.36], [0.68, 1.51, 1.84], [1.15, 1.74, 3.17], [3.92, 4.39, 0.76], [4.96, 8.76, 1.61], [8.28, 2.27, 2.83], [6.27, 5.16, 2.81], [4.36, 4.34, 5.21], [1.94, 7.3, 3.86], [3.66, 9.0, 0.85], [3.24, 7.86, 7.07], [5.33, 6.52, 7.24], [7.09, 7.17, 8.95], [1.27, 7.15, 0.56], [0.82, 5.03, 7.3], [1.61, 0.02, 7.19], [1.91, 5.37, 2.42], [3.33, 5.04, 3.05], [4.97, 9.1, 3.18], [7.76, 4.83, 3.03], [0.56, 3.99, 9.54], [7.84, 3.43, 3.63], [0.1, 8.82, 4.49], [9.12, 2.35, 1.57], [1.17, 6.29, 3.33], [3.11, 4.52, 4.46], [4.43, 2.07, 9.52], [2.33, 3.23, 4.51], [0.29, 6.33, 6.65], [2.79, 7.22, 8.24], [4.98, 7.96, 5.37], [0.05, 3.84, 1.36], [1.53, 8.48, 4.49], [4.78, 5.63, 8.29], [6.78, 8.54, 7.13], [2.63, 0.12, 1.64], [2.61, 8.94, 6.48], [4.36, 3.56, 6.28], [4.52, 3.54, 9.41], [4.28, 7.13, 6.37], [7.74, 8.8, 2.26], [7.3, 8.15, 4.97], [8.85, 7.01, 7.38], [5.04, 4.15, 8.33], [5.94, 1.94, 7.37], [1.32, 3.97, 2.22], [0.87, 4.12, 6.12], [6.2, 8.82, 5.8], [6.03, 7.62, 7.95], [4.0, 8.48, 4.31], [8.5, 4.81, 1.64], [4.12, 6.29, 3.29], [3.1, 2.89, 6.79], [1.77, 7.83, 8.95], [8.37, 8.31, 6.97], [1.21, 3.21, 3.52], [8.55, 8.77, 5.54], [1.84, 2.98, 5.95], [8.09, 6.35, 8.26], [7.77, 9.29, 7.94], [5.16, 7.18, 1.49], [3.07, 5.43, 0.31], [2.76, 9.2, 5.0], [5.56, 3.43, 7.16], [5.05, 1.24, 8.4], [7.65, 8.57, 9.26], [1.35, 0.62, 1.05], [1.34, 9.1, 8.49], [3.46, 6.06, 8.71], [9.6, 4.52, 8.45], [5.57, 6.49, 2.85]], "H": [[8.21, 5.56, 3.71], [5.25, 8.18, 8.5], [0.98, 4.77, 5.26], [1.01, 7.84, 1.37], [4.13, 6.87, 1.36], [0.32, 3.58, 4.0], [2.41, 9.14, 2.52], [1.13, 6.99, 6.43], [2.06, 3.43, 1.62], [8.59, 8.23, 1.9], [4.81, 1.74, 0.89], [3.81, 9.44, 9.48], [4.25, 0.71, 7.88], [2.08, 1.27, 3.37], [8.26, 0.21, 5.68], [8.09, 9.58, 2.92], [2.53, 5.31, 4.94], [8.82, 5.83, 1.42], [0.25, 1.24, 9.01], [0.29, 6.74, 0.23], [9.5, 6.1, 5.66], [5.63, 0.42, 8.83], [3.36, 1.84, 9.56], [7.39, 5.27, 5.75], [9.33, 8.2, 3.68], [3.34, 1.83, 6.88], [3.07, 2.47, 4.24], [3.78, 6.32, 5.84], [9.45, 3.76, 5.97], [5.46, 7.14, 4.84], [6.03, 6.01, 6.58], [8.65, 8.5, 0.08], [3.27, 8.03, 0.65], [0.1, 6.32, 3.35], [2.78, 0.68, 4.83], [5.27, 4.83, 4.9], [3.13, 1.03, 2.02], [1.61, 3.73, 9.44], [2.89, 3.21, 7.81], [1.84, 5.19, 7.65], [7.31, 7.11, 5.33], [3.74, 3.02, 2.42]], "Si": [[7.83, 2.57, 5.24], [7.64, 2.03, 0.43], [9.42, 1.09, 4.23], [6.52, 8.05, 3.35], [4.85, 1.23, 3.72], [6.41, 2.47, 2.75], [0.67, 1.47, 6.46], [6.01, 1.11, 5.66], [6.71, 9.51, 0.95], [7.94, 1.55, 7.77], [7.28, 4.18, 6.76], [5.9, 6.11, 0.24], [7.23, 4.33, 0.32]]}}, "density": {"method": "It's an input.", "g_per_cm3": 2.47}, "pressure": {"method": "The static pressure at that density, in r²SCAN+rVV10 by our DFT code.", "known_error": "It was within 1.5 GPa of VASP's in 19 films. It depends on the quench, and isn't a prediction of a deposited film's stress.", "caution": "Some of these results are doubtful; see the notes after them.", "gpa": 14.9, "notes_on_the_results": {"caution": ["At this density the quenched network is strongly compressed, so the values below aren't those of a film that is free of stress."]}}, "thermal_conductivity": {"method": "Calculated by the harmonic theory of Allen and Feldman, in r²SCAN+rVV10 without spin, by our plane-wave PAW DFT code. That relaxed the cell's atoms again at its volume, to 0.003 eV/Å, and found its force constants by perturbation theory, at 500 eV and the k-point (¼, ¼, ¼). They were interpolated to 4×4×4 wavevectors. The long-ranged forces of the Born charges are left out in this cell, where the filled and empty levels at that k-point, which may be a defect's, lie within 0.5 eV, and the levels there are smeared by 0.05 eV. A mode's diffusivity sums its couplings to the others by the heat flux, and we gave that sum's delta function a Gaussian's standard deviation of 2.4 meV, which is four spacings of the lower half of the modes. The modes have Bose–Einstein statistics, and the structure is frozen at every temperature. Anharmonicity, the long free paths of sound waves, any electrons' heat and a film's interfaces are left out.", "known_error": "It failed its check, and can read far too low. For 17 films of silicon nitride, silicon and carbon at room temperature, it gave a median 0.7 of the measured value, and 0.4 to 1.0 for eight in ten. It told them apart no better than one constant does. Hydrogenated silicon came out at a third of the measured value, and a bulk diamond-like carbon at under a tenth. Three carbon films read 0.8 to 1.5 at room temperature, and 0.4 to 0.9 at 100 K.", "cautions": ["Some of these results are doubtful; see the notes after them."], "at_300_k_w_per_m_k": 1.13, "along_x_y_and_z_at_300_k_w_per_m_k": [1.01, 1.09, 1.3], "by_temperature_w_per_m_k": {"100 K": 0.393, "150 K": 0.64, "200 K": 0.844, "250 K": 1.01, "300 K": 1.13, "400 K": 1.32, "500 K": 1.43, "600 K": 1.51}, "notes_on_the_results": {"cautions": ["In this cell, halving or doubling the Gaussian changes the value at 100 K by 14%."]}}, "notes_on_the_results": {"remarks": ["1 of the 6 melts ended with crystallites or stacked layers, and is left out."]}, "run_times": ["r²SCAN+rVV10 relaxation, perturbation theory and Allen–Feldman sums in our DFT code (131 atoms): 497 s on 16 vCPUs (AMD EPYC)."]}